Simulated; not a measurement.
{"material": "amorphous SiO₂/largely crystalline HfO₂ with an oxide layer of 75% Sn and 25% Nb", "family": "dipole layers between amorphous silica and largely crystalline hafnia", "design": {"dopant": "Sn", "codopant": "Nb", "share": 25}, "added_cations_1e14_per_cm2": {"Nb": 1.81, "Sn": 5.44}, "method": "Learned potentials made this structure. NEP89 quenched the two films, and PET-MAD relaxed them, and then, with every mass set to 25 u, melted the middle of the stack at 5000 K, held it at 3200 K for 4.5 ps, cooled it to 1400 K in 9 ps and then to 100 K, and relaxed it. r²SCAN at 500 eV (PAW, Γ point, dipole correction) then relaxed it for up to 12 steps, towards 0.12 eV/Å. Atoms tagged 0 stayed where the potentials put them, and those tagged 2 moved as one body. The undoped stacks' and crystalline oxides' values were calculated beforehand in the DFT code, with the same PAW files. A threshold shift is the vacuum step of a blank, which is the same stack with a layer of HfO₂, less this stack's.", "check_against_measurements": "This method missed its check: for six elements, differences between mean shifts were 0.32 V off, where 0.25 was allowed and predicting no change gives 0.44. That supports a large change's direction, and not its size. The other quantities are unchecked. No measured shift was compared for Nb. No measured shift was compared for Sn.", "limits": "There is no silicon channel, gate metal or fixed charge, and the layer was put at the interface by hand. The potentials have no explicit long-range electrostatics. PET-MAD's energies favour large dipoles more than r²SCAN's do, so it probably exaggerates differences between layers. The slab's free faces can set its gap. The melt's height is fixed by an assumed volume for each oxide, which the added thickness mostly repeats.", "note": "This is one small glass. Its step scatters from glass to glass by 0.6 to 1.2 V, depending on the layer, so only the mean of many is a prediction. A state's shares are as the DFT code divides it among the atoms, and another division would give other shares.", "zero_of_the_shifts": "The blank only adds HfO₂ to HfO₂, which should shift nothing, yet its vacuum step lies 0.26 ± 0.05 V from that of the stack with no layer, for an unknown cause. So the zero of these shifts is unsure by about that much, and those from the blank were mostly more negative than the measured ones. This layer's mean shift is negative from the blank and positive from the stack with no layer, so the calculation doesn't show which way it moves a threshold.", "threshold_shift_of_all_cells_V": {"mean": -0.129, "standard_error": 0.076, "cells": 112, "mean_from_the_stack_with_no_layer": 0.129}, "r2SCAN": {"vacuum_step_hafnia_less_silica_eV": -1.119, "slab_gap_eV": 3.028, "highest_filled_state_shares": {"Si": 0.0, "O": 0.95, "Hf": 0.04, "Nb": 0.0, "Sn": 0.0}, "lowest_empty_state_shares": {"Si": 0.02, "O": 0.59, "Hf": 0.04, "Nb": 0.02, "Sn": 0.33}, "threshold_shift_V": -0.902, "largest_force_left_eV_per_angstrom": 0.099, "dopants": {"Nb": {"effective_coordination_number": 4.57, "oxygen_bond_angstrom": 1.942, "share_of_its_oxygens_on_Si": 0.1, "share_of_its_oxygens_on_Hf": 0.6}, "Sn": {"effective_coordination_number": 4.77, "oxygen_bond_angstrom": 2.019, "share_of_its_oxygens_on_Si": 0.25, "share_of_its_oxygens_on_Hf": 0.4}}, "Si_O_Si_bridges": 44, "oxygens_on_one_Si": 8, "O_O_bonds": 0}, "structure_from_the_learned_potentials": {"cell_angstrom": [10.5, 10.5, 30.0], "elements": "Si O O Si O O Si O O O O O O O O O O O Si Si O Si O O O O Si Si O O Si O O Si Si O Si O Si Si O O O O Si Si O O O O O O O Si Si O O O Si Si Si O O Si O O O Si O O O Si O Hf Hf O Hf O O O Hf O O Hf O O O O O O Hf Hf Hf O O O O Hf O Hf Hf O O Hf Hf O O Hf O Hf Hf O Hf O Hf O Hf O O O O O Hf O O Hf O O O Hf O O O O O O O O O O O Hf O Hf O O O Nb Sn Nb O O O O O O Sn O O O O Sn O Sn O Sn O O Sn", "tags": "1101100101110010011011110110010001000101000001111001001000110110100010101112221221122122211212112222111212211222211211112211221211212112212211121111111111111111111111111", "positions_angstrom": [[2.646, 9.987, 11.156], [3.463, 6.727, 9.971], [6.627, 9.704, 5.609], [9.646, 2.072, 12.013], [4.034, 5.832, 14.438], [6.718, 4.893, 7.803], [4.509, 2.993, 8.516], [5.88, 2.94, 9.379], [7.6, 8.615, 7.901], [0.367, 7.823, 13.762], [8.911, 3.502, 12.35], [7.14, 10.142, 10.121], [5.556, 5.339, 5.465], [1.045, 4.351, 6.126], [3.915, 9.907, 10.127], [8.348, 3.036, 8.466], [1.243, 9.675, 5.74], [7.596, 4.666, 10.357], [7.374, 7.35, 11.964], [0.204, 8.68, 6.516], [2.748, 8.522, 11.886], [7.47, 10.318, 11.694], [2.723, 0.777, 12.102], [0.975, 7.434, 10.25], [4.457, 6.346, 7.585], [8.691, 0.794, 12.174], [2.344, 7.134, 11.058], [7.862, 9.688, 6.686], [9.864, 2.401, 6.429], [10.27, 4.675, 10.451], [4.021, 10.445, 8.625], [7.293, 3.114, 6.018], [2.915, 6.08, 5.492], [0.586, 3.295, 10.04], [3.371, 5.82, 8.648], [4.822, 3.277, 6.936], [7.117, 3.914, 9.046], [9.269, 8.814, 10.062], [1.555, 5.878, 6.382], [8.88, 4.799, 11.335], [3.652, 4.265, 9.065], [3.831, 10.454, 5.505], [1.917, 5.953, 7.963], [3.85, 1.557, 8.715], [6.113, 4.17, 6.464], [2.008, 2.215, 12.429], [7.054, 7.511, 10.342], [7.878, 8.87, 12.383], [1.463, 5.319, 14.925], [1.891, 1.73, 6.358], [5.171, 9.845, 7.644], [1.874, 3.094, 11.039], [8.015, 0.734, 7.174], [0.844, 2.901, 6.862], [6.35, 3.346, 16.006], [9.223, 9.119, 6.008], [2.683, 10.059, 7.79], [0.941, 3.118, 8.476], [0.33, 8.806, 9.71], [7.741, 8.727, 9.512], [2.395, 0.167, 6.303], [8.556, 6.202, 12.099], [5.853, 9.464, 15.006], [8.362, 2.306, 6.995], [1.209, 10.009, 10.374], [4.749, 7.971, 5.586], [0.517, 7.113, 6.124], [4.431, 6.442, 5.971], [6.256, 0.423, 12.562], [0.293, 8.938, 8.123], [10.077, 2.086, 10.452], [5.069, 9.499, 6.045], [2.032, 7.313, 20.326], [6.099, 1.864, 20.439], [8.776, 0.402, 19.081], [3.575, 8.994, 22.715], [4.692, 7.246, 23.004], [6.057, 0.243, 24.476], [5.004, 7.192, 20.946], [3.573, 5.499, 22.716], [4.69, 0.244, 23.001], [3.35, 8.287, 14.867], [4.929, 9.147, 18.903], [7.356, 8.988, 24.105], [3.575, 1.996, 22.714], [10.033, 7.166, 20.825], [8.825, 5.492, 22.716], [6.101, 1.988, 22.518], [8.5, 0.238, 24.527], [4.741, 3.472, 16.348], [9.103, 7.131, 19.003], [2.107, 8.993, 24.108], [1.171, 5.54, 20.5], [3.251, 3.746, 24.528], [2.018, 9.391, 18.528], [10.423, 3.743, 20.897], [8.5, 3.737, 24.525], [4.69, 3.747, 23.002], [8.504, 7.24, 24.532], [7.352, 1.988, 24.102], [3.232, 4.164, 15.106], [5.727, 7.406, 16.563], [2.212, 6.052, 12.22], [2.104, 1.995, 24.104], [3.491, 0.261, 19.145], [0.808, 3.745, 24.478], [8.826, 8.988, 22.715], [0.985, 9.002, 20.331], [7.489, 10.086, 17.695], [9.944, 7.24, 23.007], [9.94, 3.74, 23.002], [0.855, 8.983, 22.524], [7.355, 5.489, 24.105], [10.025, 2.208, 18.674], [6.087, 8.889, 20.472], [3.256, 7.247, 24.535], [3.702, 3.586, 18.497], [7.927, 5.762, 17.925], [5.254, 3.686, 20.884], [4.834, 0.242, 20.878], [6.103, 8.986, 22.52], [6.063, 7.24, 24.478], [5.774, 9.313, 17.073], [9.841, 7.131, 16.703], [6.058, 3.743, 24.476], [2.104, 5.495, 24.108], [10.13, 0.409, 20.726], [0.851, 1.988, 22.52], [7.371, 10.492, 20.441], [0.937, 2.061, 20.264], [6.102, 5.49, 22.52], [7.318, 3.285, 17.319], [0.852, 5.489, 22.522], [0.003, 5.485, 18.777], [8.848, 10.326, 14.978], [3.25, 0.246, 24.526], [8.824, 1.987, 22.712], [9.826, 9.024, 18.948], [0.813, 7.239, 24.483], [0.809, 0.245, 24.477], [6.524, 1.992, 15.169], [6.053, 5.558, 20.265], [2.432, 4.101, 19.999], [9.94, 0.239, 23.002], [7.936, 4.667, 20.034], [9.648, 4.37, 16.539], [6.794, 4.683, 15.179], [2.361, 8.902, 16.681], [8.236, 5.783, 15.978], [8.671, 3.783, 18.564], [2.142, 0.194, 20.66], [7.784, 2.221, 19.477], [2.829, 2.935, 13.615], [0.471, 1.928, 12.934], [7.318, 7.433, 19.848], [2.373, 4.189, 17.022], [0.808, 5.524, 16.851], [6.011, 7.059, 12.789], [4.93, 5.12, 18.75], [2.341, 1.888, 18.757], [2.111, 7.091, 17.022], [5.351, 7.417, 14.615], [0.832, 9.518, 15.95], [7.083, 0.346, 14.358], [3.855, 10.173, 16.926], [9.675, 8.545, 15.123], [4.885, 1.869, 18.821], [8.003, 7.365, 14.822], [2.122, 6.964, 13.956]]}, "structure_after_r2SCAN": {"cell_angstrom": [10.5, 10.5, 30.0], "elements": "Si O O Si O O Si O O O O O O O O O O O Si Si O Si O O O O Si Si O O Si O O Si Si O Si O Si Si O O O O Si Si O O O O O O O Si Si O O O Si Si Si O O Si O O O Si O O O Si O Hf Hf O Hf O O O Hf O O Hf O O O O O O Hf Hf Hf O O O O Hf O Hf Hf O O Hf Hf O O Hf O Hf Hf O Hf O Hf O Hf O O O O O Hf O O Hf O O O Hf O O O O O O O O O O O Hf O Hf O O O Nb Sn Nb O O O O O O Sn O O O O Sn O Sn O Sn O O Sn", "tags": "1101100101110010011011110110010001000101000001111001001000110110100010101112221221122122211212112222111212211222211211112211221211212112212211121111111111111111111111111", "positions_angstrom": [[2.63, 9.924, 11.145], [3.422, 6.69, 9.999], [6.627, 9.704, 5.609], [9.579, 1.965, 11.988], [3.92, 5.504, 14.498], [6.718, 4.893, 7.803], [4.509, 2.993, 8.516], [5.881, 2.939, 9.371], [7.6, 8.615, 7.901], [0.175, 7.467, 13.905], [8.861, 3.404, 12.336], [7.063, 10.041, 10.173], [5.556, 5.339, 5.465], [1.045, 4.351, 6.126], [3.898, 9.876, 10.113], [8.348, 3.036, 8.466], [1.243, 9.675, 5.74], [7.584, 4.644, 10.365], [7.288, 7.221, 11.969], [0.204, 8.68, 6.516], [2.725, 8.477, 11.889], [7.404, 10.202, 11.747], [2.709, 0.698, 12.108], [0.937, 7.396, 10.271], [4.457, 6.346, 7.585], [8.629, 0.688, 12.149], [2.303, 7.095, 11.093], [7.862, 9.688, 6.686], [9.864, 2.401, 6.429], [10.249, 4.611, 10.482], [4.021, 10.445, 8.625], [7.293, 3.114, 6.018], [2.915, 6.08, 5.492], [0.554, 3.231, 10.045], [3.371, 5.82, 8.648], [4.822, 3.277, 6.936], [7.117, 3.914, 9.046], [9.238, 8.776, 10.062], [1.555, 5.878, 6.382], [8.856, 4.725, 11.359], [3.652, 4.265, 9.065], [3.831, 10.454, 5.505], [1.917, 5.953, 7.963], [3.85, 1.557, 8.715], [6.113, 4.17, 6.464], [1.944, 2.101, 12.429], [7.032, 7.425, 10.336], [7.783, 8.734, 12.423], [1.306, 4.97, 15.012], [1.891, 1.73, 6.358], [5.171, 9.845, 7.644], [1.833, 2.999, 11.051], [8.015, 0.734, 7.174], [0.844, 2.901, 6.862], [6.141, 2.93, 16.143], [9.223, 9.119, 6.008], [2.683, 10.059, 7.79], [0.941, 3.118, 8.476], [0.302, 8.769, 9.71], [7.708, 8.669, 9.524], [2.395, 0.167, 6.303], [8.503, 6.115, 12.132], [5.639, 9.111, 15.074], [8.362, 2.306, 6.995], [1.189, 9.964, 10.372], [4.749, 7.971, 5.586], [0.517, 7.113, 6.124], [4.431, 6.442, 5.971], [6.187, 0.254, 12.649], [0.293, 8.938, 8.123], [10.03, 2.022, 10.428], [5.069, 9.499, 6.045], [1.778, 6.823, 20.482], [5.849, 1.385, 20.584], [8.534, -0.051, 19.239], [3.338, 8.503, 22.87], [4.455, 6.755, 23.158], [5.82, -0.248, 24.631], [4.754, 6.714, 21.088], [3.336, 5.009, 22.87], [4.453, -0.246, 23.156], [3.165, 7.931, 14.971], [4.741, 8.692, 19.002], [7.119, 8.498, 24.259], [3.338, 1.506, 22.868], [9.785, 6.661, 20.974], [8.588, 5.001, 22.87], [5.864, 1.498, 22.672], [8.263, -0.252, 24.681], [4.535, 3.076, 16.485], [8.854, 6.668, 19.163], [1.87, 8.502, 24.263], [0.905, 5.053, 20.646], [3.014, 3.256, 24.682], [1.816, 8.888, 18.674], [10.174, 3.26, 21.042], [8.263, 3.246, 24.68], [4.453, 3.257, 23.156], [8.268, 6.75, 24.687], [7.115, 1.497, 24.257], [3.099, 3.877, 15.229], [5.584, 7.009, 16.597], [2.141, 5.985, 12.232], [1.867, 1.504, 24.258], [3.262, -0.206, 19.285], [0.571, 3.254, 24.632], [8.59, 8.498, 22.869], [0.753, 8.516, 20.477], [7.282, 9.634, 17.801], [9.707, 6.75, 23.162], [9.703, 3.249, 23.157], [0.618, 8.493, 22.679], [7.118, 4.999, 24.259], [9.783, 1.745, 18.815], [5.836, 8.407, 20.622], [3.019, 6.756, 24.689], [3.44, 3.121, 18.618], [7.684, 5.326, 18.054], [5.02, 3.205, 21.043], [4.584, -0.246, 21.019], [5.866, 8.496, 22.675], [5.826, 6.75, 24.632], [5.563, 8.903, 17.176], [9.585, 6.732, 16.844], [5.821, 3.253, 24.63], [1.867, 5.005, 24.262], [9.883, -0.055, 20.874], [0.614, 1.498, 22.674], [7.115, 10.016, 20.563], [0.69, 1.588, 20.408], [5.866, 5.0, 22.674], [7.102, 2.844, 17.456], [0.616, 4.998, 22.676], [-0.233, 5.012, 18.888], [8.661, 9.935, 15.053], [3.014, -0.244, 24.681], [8.587, 1.497, 22.866], [9.587, 8.555, 19.121], [0.576, 6.749, 24.637], [0.572, -0.246, 24.632], [6.296, 1.563, 15.332], [5.793, 5.079, 20.428], [2.172, 3.621, 20.128], [9.704, -0.252, 23.157], [7.703, 4.231, 20.16], [9.415, 3.988, 16.606], [6.595, 4.252, 15.305], [2.147, 8.493, 16.809], [7.982, 5.409, 16.113], [8.441, 3.342, 18.704], [1.898, -0.286, 20.797], [7.528, 1.769, 19.622], [2.737, 2.782, 13.656], [0.407, 1.795, 12.9], [7.074, 6.96, 20.008], [2.152, 3.803, 17.129], [0.571, 5.112, 16.944], [5.921, 6.888, 12.791], [4.678, 4.64, 18.906], [2.094, 1.41, 18.892], [1.872, 6.671, 17.079], [5.209, 7.098, 14.639], [0.604, 9.127, 16.121], [6.9, -0.03, 14.458], [3.637, 9.759, 17.053], [9.466, 8.153, 15.27], [4.643, 1.412, 18.963], [7.803, 6.969, 14.903], [1.935, 6.63, 14.061]]}, "run_times": ["melt and quench of 2 cells with the learned potential PET-MAD, 64 runs (169 atoms): 3,264 to 5,570 s each on 4 vCPUs (AMD EPYC, Intel Xeon).", "r²SCAN relaxation, 126 runs (169 atoms): 157 to 1,310 s each on 16 vCPUs (AMD EPYC, Intel Xeon).", "HSE06 single point, 3 runs (169 atoms): 434 to 859 s each on 16 vCPUs (AMD EPYC, Intel Xeon)."]}